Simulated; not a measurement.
{"formula": "TiSi2", "space_group": "Fddd", "property": "a structure, formation energy and energy above competing phases from up to four learned potentials", "method": {"name": "a look by learned potentials, starting from the crystal as relaxed in r²SCAN", "program": "UPET 0.3.1; MACE 0.3.16; ASE 3.30", "run_in": "the learned potential PET-MAD", "as_run": ["Learned potentials relaxed the crystal again, with its symmetry kept, so the structure and all values here come from their relaxations and not from DFT's. They give no moments and no gap. This is PET-MAD's structure."], "in_general": "Up to four learned potentials, and not DFT, relax the crystal, its elements and its likeliest competing phases: PET-MAD 1.6 and PET-OMATPES, which learned r²SCAN, and PET-OMat and MACE-MPA-0, which learned PBE. The first that suits it gives the values. None has dispersion or tells magnetic orders apart. For nine in ten dense, nonmagnetic crystals, volume was within 1% of r²SCAN's, and energy above competing phases within 25 meV per atom. ASE relaxes each structure, and our own scripts compare their energies. A gas is taken as a solid, with a fixed correction to r²SCAN's gas in the potentials that learned that functional."}, "notes": ["potential | learned from | space group | volume (Å³ per atom) | formation energy (eV per atom) | height above the lowest mixture (meV per atom) | height above the formula's lowest other listed structure (meV per atom)", "Fixed settings of the potentials' relaxations of a crystal and its competing phases, unless a run says otherwise: BFGS moves the atoms and the cell together, in steps of up to 0.15 Å, until the forces are under 0.003 eV/Å or ten energies in a row lie within 0.04 meV per atom. It stops after 300 steps, or fewer in a cell of over 20 atoms, and has then settled only if its energy moved by under 2 meV per atom in the last fifth of those steps."], "values": {"volume_in_a_learned_potential_at_its_own_relaxed_structure_in_Å³_per_atom": 13.85, "formation_energy_in_a_learned_potential_at_its_own_relaxed_structures_in_eV_per_atom": -0.526, "energy_above_competing_phases_in_a_learned_potential_at_its_own_relaxed_structures_in_meV_per_atom": 24}, "structure": {"origin_choice": 2, "cell": {"a": 4.777, "b": 8.228, "c": 8.523}, "sites": [["Ti", "8a", 0.125, 0.125, 0.125], ["Si", "16f", 0.125, 0.4624, 0.125]], "relaxed_in": "r²SCAN", "starting_structure": "a measured one from the Crystallography Open Database"}, "notes_on_the_results": {"notes": ["Learned potentials relaxed the crystal again, with its symmetry kept, so the structure and all values here come from their relaxations and not from DFT's. They give no moments and no gap. This is PET-MAD's structure.", "Relaxed TiSi₂: space group Fddd, 6 atoms in the primitive cell, 13.85 Å³ per atom, 4.16 g/cm³", "{\"group\": \"Fddd\", \"origin\": 2, \"cell\": {\"a\": 4.765, \"b\": 8.214, \"c\": 8.496}, \"sites\": [[\"Ti\", \"8a\", 0.125, 0.125, 0.125], [\"Si\", \"16f\", 0.125, 0.4638, 0.125]]}", "Neighbours: Ti has 10 Si (4 at 2.54, 4 at 2.73 and 2 at 2.78 Å) and 4 Ti at 3.19 Å. Si has 5 Si (2 at 2.51, 1 at 2.65 and 2 at 2.79 Å) and 5 Ti (2 at 2.54, 2 at 2.73 and 1 at 2.78 Å).", "PET-MAD | r²SCAN | Fddd | 13.85 | −0.526 | 8 | 24", "PET-OMATPES | r²SCAN | Fddd | 13.99 | −0.505 | 18 | 35", "PET-OMat | PBE | Fddd | 14.14 | −0.552 | −39 | 4", "MACE-MPA-0 | PBE | Fddd | 13.99 | −0.560 | −49 | 8", "Each potential's energies are on its own scale. It relaxed the elements too, and the listed phases that were likeliest to compete: one compound of another formula and one other structure of this formula. In PET-MAD the energy above these competing phases is 24 meV per atom, which is the height above the lowest other listed structure.", "In each potential, the lowest mixture is 67% TiSi (from the Materials Project, space group Pnma) and 33% elemental Si (space group Fd-3m), by atoms. In each potential, the formula's lowest other listed structure is TiSi₂ (from the Materials Project, space group Cmcm).", "Relaxing the crystal took 4 steps in PET-MAD, 5 steps in PET-OMATPES (from PET-MAD's result), 8 steps in PET-OMat and 8 steps in MACE-MPA-0."]}, "run_times": {"this_calculation": ["The learned potentials MACE-MPA-0, PET-MAD, PET-OMat and PET-OMATPES, relaxation in each, 7 runs: from 15 s (6 atoms) to 41 s (2 atoms) on 4 vCPUs, summing to 2.8 min."]}}